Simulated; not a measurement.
{"formula": "BaHgSn", "space_group": "P6_3/mmc", "property": "Mössbauer parameters", "of": {"nucleus": "119Sn"}, "method": {"name": "r²SCAN", "program": "dft", "known_error": "In our tests its isomer shifts missed 27 measured ones by 0.12 mm/s on average, and its splittings were typically a quarter off, and too large for tin(II)."}, "notes": ["The parameters are for atoms at rest. Velocities are for the γ ray of 23.87 keV. The splitting has the sign of eQVzz, for the excited level's tabulated quadrupole moment Q of −132 mb (Stone, IAEA, INDC(NDS)-0833, 2021).", "The isomer shift is against CaSnO₃ or SnO₂, from the density at the nucleus by a straight line that is fitted to the measured shifts of 27 sites. How well it ranks similar crystals hasn't been tested.", "Spin–orbit coupling is left out, which can move the gradients at and beside Hg and Sn. In our tests it moved some heavy elements' by next to nothing, and Bi's in Bi₂Se₃ by over half."], "values": {"sites": {"Sn": {"isomer_shift_mm_per_s": 1.98, "quadrupole_splitting_mm_per_s": 1.48, "Vzz_1e21_V_per_m2": -17.9, "asymmetry": 0, "Vzz_axis": "along c"}}}, "structure": {"cell": {"a": 4.944, "c": 9.69}, "sites": [["Ba", "2a", 0, 0, 0], ["Hg", "2c", "1/3", "2/3", 0.25], ["Sn", "2d", "1/3", "2/3", 0.75]], "relaxed_in": "r²SCAN", "starting_structure": "a measured one from the Crystallography Open Database"}, "ground_state": {"method": "r²SCAN", "program": "dft", "energy_above_hull_meV_per_atom": 0, "magnetic_order": "none"}, "notes_on_the_results": {"notes": ["By Löwdin's projections, Sn's valence shell holds 1.54 s and 3.48 p electrons, of which the p orbital along the axis of Vzz holds 1.31 electrons, and the two across it 1.09 each on average. These counts move charge from anions to cations, so they compare only between sites with like neighbours, and to about 0.03 electron. In our tests such counts followed large changes of a gradient, but not always those of about 10%. In a few test crystals an s electron was worth about +3.6 mm/s of shift, and a p electron −0.4."]}, "run_times": {"this_property": ["r²SCAN single point with electric field gradients (6 atoms, 2,601 k-points): 8 s on 16 vCPUs (AMD EPYC).", "r²SCAN single point with electric field gradients (6 atoms, 1,183 k-points): 26 s on 4 vCPUs (AMD EPYC).", "r²SCAN single point (6 atoms, 500 k-points): 12 s on 4 vCPUs (AMD EPYC).", "Together these used 4.7 vCPU-minutes."]}}